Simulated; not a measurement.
{"formula": "CsKWSe4", "space_group": "P2_1/m", "property": "Bader charges", "method": {"name": "r²SCAN+rVV10, with Bader's analysis of the density", "program": "our DFT code", "known_error": "In our tests on over 100 crystals, our DFT code's and VASP's mean charges of an element differed by 0.01 e in the median, and by about 0.3 e at most, in perchlorates, where our DFT code's match a calculation with all the electrons."}, "notes": ["Sites are numbered by element in the order of the structure's list, and are given only where an element's atoms differ by 0.05 e or more.", "A Bader charge is not an oxidation state: in a salt it's usually smaller, and in an alloy it also counts how the atoms share the space.", "Our own script averages the atoms' charges, and gives any maximum of the density on a bond between two like atoms of a non-metal or metalloid to those atoms.", "The values leave out spin–orbit coupling.", "The remaining notes are on the crystal's structure and ground state.", "The gap in r²SCAN+rVV10 is typically 20 to 30% too narrow, by our tests."], "structure": {"cell": {"a": 6.708, "b": 7.255, "c": 10.101, "beta": 107.49}, "sites": [["Cs", "2e", 0.254, 0.25, 0.3927], ["K", "2e", 0.6891, 0.25, 0.9855], ["W", "2e", 0.1212, 0.25, 0.7833], ["Se", "2e", 0.1963, 0.25, 0.0241], ["Se", "2e", 0.7639, 0.25, 0.6748], ["Se", "4f", 0.2697, 0.5072, 0.7157]], "relaxed_in": "r²SCAN+rVV10", "starting_structure": "a calculated one from the Alexandria database"}, "values": {"mean_charges_e": {"Cs": 0.82, "K": 0.83, "W": 1.47, "Se": -0.78}, "charges_of_unlike_sites_e": {"Se1": -0.84, "Se2": -0.78, "Se3": -0.75}, "mean_basin_volumes_Å3": {"Cs": 37.8, "K": 21.7, "W": 17.2, "Se": 39.4}}, "ground_state": {"method": "r²SCAN+rVV10", "program": "our DFT code", "energy_above_hull_meV_per_atom": 0, "magnetic_order": "none"}, "run_times": {"this_property": ["Our DFT code, r²SCAN+rVV10 single point with Bader charges (14 atoms, 90 k-points): 20 s on 16 vCPUs (Intel Xeon)."]}}